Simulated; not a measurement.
{"formula": "Dy7C2OI12", "space_group": "P-1", "property": "electric field gradients and quadrupole couplings", "method": {"name": "r²SCAN+rVV10", "program": "our DFT code", "known_error": "In our tests on 74 crystals, none a known magnet or with a U, 83 quadrupole couplings lay typically 10% from the measured ones, but small ones can be far off, and in four salts with nearly degenerate d orbitals Fe's Mössbauer splittings were mostly 1.6 to 3 times too large."}, "notes": ["The gradients are for atoms at rest. Vzz is the tensor's principal value of largest size. A coupling is the size of eQVzz/h, for the isotope's tabulated quadrupole moment Q (Stone, IAEA, INDC(NDS)-0833, 2021). A site's number counts its element's sites in the structure's order.", "Spin–orbit coupling is left out, which can move the gradients at and beside I. In our tests it moved some heavy elements' by next to nothing, and Bi's in Bi₂Se₃ by over half.", "The gradients are those of the magnetic state, whose order, uneven filling of the orbitals or slight distortion can give a site a gradient or an asymmetry that the structure's symmetry forbids. Where it makes a site's atoms differ, the largest is given. An NQR line leaves out the hyperfine field of that order, which would split it.", "Any hyperfine field from the 4f moments of Dy is left out.", "The remaining notes are on the crystal's structure and ground state.", "Dy is calculated as trivalent, with its 4f electrons held in the core, so their moment and levels are left out. Its PAW file is pslibrary's, regenerated with an added f projector that was set by agreement with VASP.", "Dy is really divalent in salts such as its diiodide, but is held trivalent here. So this crystal may really lie above a mixture that holds Dy²⁺.", "The ground state's values with spin–orbit coupling are our DFT code's without it, plus the changes that VASP finds in r²SCAN, since our DFT code can't add it with our PAW files that hold 4f electrons in the core.", "r²SCAN+rVV10 can choose the wrong magnetic order, or give one to a crystal that really has none."], "caution": "Some of these results are doubtful; see the notes after them.", "structure": {"cell": {"a": 9.707, "b": 10.304, "c": 16.696, "alpha": 101.37, "beta": 92.86, "gamma": 112.78}, "sites": [["Dy", "2i", 0.0248, 0.4378, 0.1864], ["Dy", "2i", 0.0487, 0.2498, 0.689], ["Dy", "2i", 0.145, 0.4483, 0.9799], ["Dy", "2i", 0.1648, 0.5464, 0.3885], ["Dy", "2i", 0.2234, 0.7633, 0.1569], ["Dy", "2i", 0.3712, 0.888, 0.3589], ["Dy", "2i", 0.4404, 0.5708, 0.2372], ["C", "2i", 0.1355, 0.6807, 0.2826], ["C", "2i", 0.2567, 0.6392, 0.2646], ["O", "2i", 0.0576, 0.5476, 0.0813], ["I", "2i", 0.0466, 0.1433, 0.8521], ["I", "2i", 0.0641, 0.7542, 0.6978], ["I", "2i", 0.1112, 0.3976, 0.5488], ["I", "2i", 0.16, 0.0333, 0.413], ["I", "2i", 0.1925, 0.8087, 0.9709], ["I", "2i", 0.2301, 0.2904, 0.1083], ["I", "2i", 0.2877, 0.5324, 0.8155], ["I", "2i", 0.3211, 0.148, 0.663], ["I", "2i", 0.3767, 0.8024, 0.5223], ["I", "2i", 0.411, 0.4276, 0.3754], ["I", "2i", 0.4529, 0.063, 0.2279], ["I", "2i", 0.4705, 0.6789, 0.0727]], "relaxed_in": "r²SCAN+rVV10", "starting_structure": "a calculated one from the Materials Project"}, "values": {"sites": {"Dy1": {"Vzz_1e21_V_per_m2": null}, "Dy2": {"Vzz_1e21_V_per_m2": null}, "Dy3": {"Vzz_1e21_V_per_m2": null}, "Dy4": {"Vzz_1e21_V_per_m2": null}, "Dy5": {"Vzz_1e21_V_per_m2": null}, "Dy6": {"Vzz_1e21_V_per_m2": null}, "Dy7": {"Vzz_1e21_V_per_m2": null}, "C1": {"Vzz_1e21_V_per_m2": -1.7, "asymmetry": 0.1}, "C2": {"Vzz_1e21_V_per_m2": -1.72, "asymmetry": 0.1}, "O": {"Vzz_1e21_V_per_m2": 1.47, "asymmetry": 0.16, "isotope": "17O", "quadrupole_coupling_size_MHz": 0.909, "highest_NQR_line_MHz": 0.271}, "I1": {"Vzz_1e21_V_per_m2": -13.5, "asymmetry": 0.35, "Vzz_axis": "at 53° to its shortest bond (to Dy)", "isotope": "127I", "quadrupole_coupling_size_MHz": 225, "highest_NQR_line_MHz": 65.9}, "I2": {"Vzz_1e21_V_per_m2": 13.6, "asymmetry": 0.81, "Vzz_axis": "at 52° to its shortest bond (to Dy)", "isotope": "127I", "quadrupole_coupling_size_MHz": 227, "highest_NQR_line_MHz": 61.9}, "I3": {"Vzz_1e21_V_per_m2": -19.7, "asymmetry": 0.81, "Vzz_axis": "at 86° to its shortest bond (to Dy)", "isotope": "127I", "quadrupole_coupling_size_MHz": 328, "highest_NQR_line_MHz": 89.6}, "I4": {"Vzz_1e21_V_per_m2": -12.9, "asymmetry": 0.25, "Vzz_axis": "at 84° to its shortest bond (to Dy)", "isotope": "127I", "quadrupole_coupling_size_MHz": 214, "highest_NQR_line_MHz": 63.6}, "I5": {"Vzz_1e21_V_per_m2": -16.6, "asymmetry": 0.05, "Vzz_axis": "at 89° to its shortest bond (to Dy)", "isotope": "127I", "quadrupole_coupling_size_MHz": 277, "highest_NQR_line_MHz": 82.9}, "I6": {"Vzz_1e21_V_per_m2": -14.1, "asymmetry": 0.45, "Vzz_axis": "at 53° to its shortest bond (to Dy)", "isotope": "127I", "quadrupole_coupling_size_MHz": 235, "highest_NQR_line_MHz": 68.1}, "I7": {"Vzz_1e21_V_per_m2": -14.9, "asymmetry": 0.92, "Vzz_axis": "at 80° to its shortest bond (to Dy)", "isotope": "127I", "quadrupole_coupling_size_MHz": 248, "highest_NQR_line_MHz": 66.5}, "I8": {"Vzz_1e21_V_per_m2": -19.8, "asymmetry": 0.72, "Vzz_axis": "at 85° to its shortest bond (to Dy)", "isotope": "127I", "quadrupole_coupling_size_MHz": 330, "highest_NQR_line_MHz": 91.4}, "I9": {"Vzz_1e21_V_per_m2": -20.5, "asymmetry": 1.0, "isotope": "127I", "quadrupole_coupling_size_MHz": 340, "highest_NQR_line_MHz": 90.1}, "I10": {"Vzz_1e21_V_per_m2": -13.8, "asymmetry": 0.23, "Vzz_axis": "at 85° to its shortest bond (to Dy)", "isotope": "127I", "quadrupole_coupling_size_MHz": 230, "highest_NQR_line_MHz": 68.3}, "I11": {"Vzz_1e21_V_per_m2": 13.7, "asymmetry": 0.9, "Vzz_axis": "at 51° to its shortest bond (to Dy)", "isotope": "127I", "quadrupole_coupling_size_MHz": 228, "highest_NQR_line_MHz": 61.4}, "I12": {"Vzz_1e21_V_per_m2": -14.4, "asymmetry": 0.57, "Vzz_axis": "at 50° to its shortest bond (to Dy)", "isotope": "127I", "quadrupole_coupling_size_MHz": 239, "highest_NQR_line_MHz": 68.0}}}, "ground_state": {"method": "r²SCAN+rVV10", "program": "our DFT code", "energy_above_hull_meV_per_atom": 8, "magnetic_order_without_4f_moments": "ferromagnetic", "kind_of_order_is_decided_in_this_method": false}, "notes_on_the_results": {"notes": ["In 10²¹ V/m², Vzz comes out as +19.2 (asymmetry 0.71) at Dy1, −18.3 (asymmetry 0.19) at Dy2, +21.0 (asymmetry 0.10) at Dy3, −5.13 (asymmetry 0.27) at Dy4, +16.3 (asymmetry 0.76) at Dy5, −5.33 (asymmetry 1.00) at Dy6 and −12.4 (asymmetry 0.29) at Dy7. That isn't given as a value, since the 4f electrons are frozen as a round shell, which leaves out their own gradient.", "By Löwdin's projections, I3's p orbital along the axis of Vzz holds 1.86 electrons, and the two across it 1.72 each on average; I8's p orbital along the axis of Vzz holds 1.86 electrons, and the two across it 1.72 each on average; I9's p orbital along the axis of Vzz holds 1.86 electrons, and the two across it 1.71 each on average. These counts move charge from anions to cations, so they compare only between sites with like neighbours, and to about 0.03 electron. In our tests an imbalance of under 0.2 electron followed the gradient poorly.", "Where the asymmetry is near 1, Vzz's sign and axis say little.", "The remaining notes are on the crystal's structure and ground state.", "The magnetic order is undecided, since a rougher run with opposed spins, which are slight within the atomic spheres, ended near or below parallel spins and wasn't followed up.", "The ground state's band edges weren't searched for again with spin–orbit coupling, so its gap with that may be too wide.", "In r²SCAN+rVV10, a gap as narrow as this crystal's is often half the real one, or less."]}, "run_times": {"this_property": ["Our DFT code, r²SCAN+rVV10 single point with electric field gradients (44 atoms, 32 k-points, spin-polarised): 7.7 min on 16 vCPUs (Intel Xeon).", "Our DFT code, r²SCAN+rVV10 single point (44 atoms, 32 k-points, spin-polarised): 9.8 min on 16 vCPUs (Intel Xeon).", "Together these used 4.7 vCPU-hours."]}}